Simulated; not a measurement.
{"formula": "Mg3Ag4Ga2", "space_group": "C2/m", "property": "orbital make-up of the electronic states", "method": {"name": "r²SCAN, with Löwdin's projections of the states", "program": "our DFT code", "known_error": "In our tests on 61 crystals, our DFT code and VASP agreed within 0.05 eV on a centre and 1 point on a share nine times in ten, but another choice of orbitals often changes a share by 10 to 60% of itself, and typically moves a centre by 0.1 eV, or by 0.3 for an early metal's d and 0.7 for a metal's p."}, "notes": ["Our DFT code projects the states on free atoms' orbitals, made orthogonal by Löwdin's method, and our own script averages over energy, so counts and shares are approximate.", "A shell's centre is the mean energy of the middle 80% of its filled states, over all its element's atoms, and its marks are the means around their 10% and 90% points. Its count includes its share of the bonds, so a formally empty shell has one too.", "Energies are from the Fermi level, and states are counted down to −12 eV, or −17 for Ga 4s and Ga 4p. A shell may have gaps between its marks, so its centre is a mean and needn't be a level. Weight in a distant band can pull a mark far out, and the centre too.", "Densities of states are of both spins, and are converged to about 5%, except beside narrow peaks and in dips. Those at the Fermi level are averaged over about 0.1 eV, so beside a steep edge they take in its tail."], "caution": "Some of these results are doubtful; see the notes after them.", "structure": {"cell": {"a": 8.552, "b": 4.422, "c": 8.52, "beta": 92.02}, "sites": [["Mg", "2a", 0, 0, 0], ["Mg", "4i", 0.3728, 0, 0.2311], ["Ag", "4i", 0.0537, 0, 0.3347], ["Ag", "4i", 0.3156, 0, 0.8955], ["Ga", "4i", 0.2564, 0, 0.5881]], "relaxed_in": "r²SCAN", "starting_structure": "a calculated one from the Alexandria database"}, "values": {"filled_shells": {"Ag 4d": {"electrons_per_atom": 9.8, "centre_eV": -5.54, "lower_mark_eV": -6.3, "upper_mark_eV": -4.6}, "Ga 4s": {"electrons_per_atom": 1.3, "centre_eV": -6.81, "lower_mark_eV": -9.6, "upper_mark_eV": -1.9}, "Ga 4p": {"electrons_per_atom": 2.9, "centre_eV": -3.37, "lower_mark_eV": -7.3, "upper_mark_eV": -0.7}}, "states_at_the_fermi_level_per_eV_per_atom": 0.23, "mean_states_per_eV_per_atom_in_ranges_from_the_fermi_level": {"−1.5 to 0 eV": 0.28, "−0.3 to 0 eV": 0.27, "0 to 0.3 eV": 0.21, "0 to 1.5 eV": 0.27}, "shares_at_the_fermi_level_percent": {"Ga 4p": 34, "Ag 4d": 6, "Ga 4s": 6, "the rest": 54}, "states_at_the_fermi_level_per_eV_per_atom_of_its_element": {"Ag 4d": 0.033, "Ga 4s": 0.059, "Ga 4p": 0.35}}, "ground_state": {"method": "r²SCAN", "program": "our DFT code", "energy_above_hull_meV_per_atom": 27, "magnetic_order": "none"}, "notes_on_the_results": {"notes": ["Within 1.5 eV of the Fermi level the density of states, per eV and atom and averaged over about 0.1 eV, is highest (0.35) at +1.20 eV. Within 1.5 eV of the Fermi level it is lowest (0.19) at +0.30 eV.", "The rest of the states lies in shells that aren't named, such as most elements' outer s, or in no orbital, as between the atoms. At the Fermi level it is so large that the named shells are a poor description. Most metals' empty p shells aren't projected on, so their neighbours' counts and shares take in part of that weight.", "The remaining notes are on the crystal's structure and ground state.", "The crystal's relaxation moved far from the starting structure."]}, "run_times": {"this_property": ["Our DFT code, r²SCAN single point with density of states (9 atoms, 324 k-points, 2,312-point k-mesh for the density of states): 31 s on 16 vCPUs (AMD EPYC)."]}}